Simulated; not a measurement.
{"formula": "Cs3Ag2Br6", "space_group": "I4/mmm", "property": "Bader charges", "method": {"name": "r²SCAN+rVV10, with Bader's analysis of the density", "program": "our DFT code", "known_error": "In our tests on over 100 crystals, our DFT code's and VASP's mean charges of an element differed by 0.01 e in the median, and by about 0.3 e at most, in perchlorates, where our DFT code's match a calculation with all the electrons."}, "notes": ["Sites are numbered by element in the order of the structure's list, and are given only where an element's atoms differ by 0.05 e or more.", "A Bader charge is not an oxidation state: in a salt it's usually smaller, and in an alloy it also counts how the atoms share the space.", "Our own script averages the atoms' charges, and gives any maximum of the density on a bond between two like atoms of a non-metal or metalloid to those atoms.", "Electrons between the atoms, as in an electride, count as an atom's unless the density has a maximum there."], "caution": "The crystal's structure or ground state is in some doubt; see the notes after the results.", "structure": {"cell": {"a": 5.261, "c": 28.997}, "sites": [["Cs", "2a", 0, 0, 0], ["Cs", "4e", 0, 0, 0.1801], ["Ag", "4e", 0, 0, 0.3976], ["Br", "4e", 0, 0, 0.3031], ["Br", "8g", 0, 0.5, 0.0853]], "relaxed_in": "r²SCAN+rVV10", "starting_structure": "a calculated one from the Alexandria database"}, "values": {"mean_charges_e": {"Cs": 0.85, "Ag": 0.57, "Br": -0.61}, "charges_of_unlike_sites_e": {"Br1": -0.74, "Br2": -0.55}, "mean_basin_volumes_Å3": {"Cs": 38.6, "Ag": 20.5, "Br": 38.3}}, "ground_state": {"method": "r²SCAN+rVV10", "program": "our DFT code", "energy_above_hull_meV_per_atom": 16, "magnetic_order": "none"}, "notes_on_the_results": {"notes": ["The basins leave out 4% of the cell, where the density is under 0.001 electrons per bohr³.", "The remaining notes are on the crystal's structure and ground state.", "By the formula's charges, there are holes on its Ag or its anions, which r²SCAN+rVV10 may spread too far. So the real crystal may have moments or a gap, as most other salts with such holes do in our calculations."]}, "run_times": {"this_property": ["Our DFT code, r²SCAN+rVV10 single point with Bader charges (11 atoms, 256 k-points): 17 s on 16 vCPUs (Intel Xeon)."]}}